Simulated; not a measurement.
{"formula": "Ca3CoMnO6", "space_group": "C2/c", "property": "magnetic ordering temperature, exchange couplings and magnons", "method": {"name": "r²SCAN+U (U = 2.3 eV on Co and 1.7 eV on Mn) fit to collinear orders' energies, with a classical Monte Carlo", "program": "The DFT code and UppASD 6.0.2", "known_error": "On oxides and fluorides with a U it was mostly too low, and came within a quarter of the measured ordering temperature for 7 of 9 in our first test but only 1 of 11 in a second, where it gave 0.1 to 2 times the measured one, and it was far too high for a ferromagnetic iodide."}, "notes": ["These values belong to the calculated collinear order, which may well not be the real one, and another order would have others.", "The couplings are from the energies of collinear orders, with the relaxed crystal held. 24 runs were made, in cells of up to 44 atoms. The k-meshes have 18 to 36 points.", "The model leaves out anisotropy, which can hold a collinear order against a small gain.", "The Curie–Weiss temperature is much rougher than an ordering temperature, and can have the wrong sign where couplings compete.", "A coupling's neighbours are the number of such pairs that an atom of its first site has, on average.", "With the same couplings, quantum spins S would have mean-field and Curie–Weiss temperatures (S + 1)/S times as large as these classical ones.", "With a U the couplings and magnons may still be too strong. Classical spins order too low, which can hide that in the temperature.", "The remaining notes are on the crystal's structure and ground state.", "In our tests on oxides, the gap in r²SCAN with a U missed measured ones by 0.5 eV on average, and was about as often too wide as too narrow.", "r²SCAN+U can choose the wrong magnetic order, or give one to a crystal that really has none.", "With a U, an order of the d orbitals can distort a crystal far more than it really does."], "caution": "Some of these results are doubtful; see the notes after them.", "values": {"curie_temperature_K": null, "mean_field_temperature_K": null, "curie_weiss_temperature_K": -40, "model_keeps_the_order": false, "magnon_bandwidth_meV": null, "mean_spins_with_what_they_induce_μB": {"Co": 3.0, "Mn": 3.0}, "chief_couplings": [{"pair": "Co–Mn", "distance_Å": 2.65, "neighbours": 2, "spins": "opposed", "J_meV": -4.25}, {"pair": "Co–Mn", "distance_Å": 5.3, "neighbours": 2, "spins": "opposed", "J_meV": 0.03}, {"pair": "Co–Mn", "distance_Å": 5.37, "neighbours": 2, "spins": "opposed", "J_meV": -0.05}, {"pair": "Mn–Mn", "distance_Å": 5.3, "neighbours": 2, "spins": "parallel", "J_meV": -0.29}, {"pair": "Mn–Mn", "distance_Å": 5.54, "neighbours": 6, "spins": "parallel", "J_meV": -0.28}, {"pair": "Mn–Mn", "distance_Å": 6.32, "neighbours": 2, "spins": "parallel", "J_meV": 0.06}, {"pair": "Mn–Mn", "distance_Å": 6.34, "neighbours": 2, "spins": "parallel", "J_meV": 0.12}, {"pair": "Mn–Mn", "distance_Å": 6.34, "neighbours": 2, "spins": "parallel", "J_meV": 0.07}, {"pair": "Co–Co", "distance_Å": 5.3, "neighbours": 2, "spins": "parallel", "J_meV": -0.66}, {"pair": "Co–Co", "distance_Å": 6.32, "neighbours": 2, "spins": "parallel", "J_meV": -0.07}, {"pair": "Co–Co", "distance_Å": 6.34, "neighbours": 4, "spins": "parallel", "J_meV": -0.06}]}, "structure": {"cell": {"a": 8.809, "b": 9.118, "c": 6.32, "beta": 92.64}, "sites": [["Ca", "4e", 0, 0.1107, 0.25], ["Ca", "8f", 0.1829, 0.43, 0.3877], ["Co", "4e", 0, 0.7454, 0.25], ["Mn", "4c", 0.25, 0.25, 0], ["O", "8f", 0.0644, 0.3508, 0.0434], ["O", "8f", 0.1309, 0.0844, 0.9156], ["O", "8f", 0.2333, 0.3142, 0.7137]], "relaxed_in": "r²SCAN+U (U = 2.3 eV on Co and 1.7 eV on Mn)", "starting_structure": "a measured one from the Crystallography Open Database"}, "measured": ["The measured magnetic order is antiferromagnetic, up-up-down-down along the Co–Mn chains, by neutron diffraction (quoted by Wu et al., arXiv:0806.1607, 2008).", "A real order can be non-collinear, or repeat over a longer distance than any of the few arrangements that are calculated."], "ground_state": {"method": "r²SCAN+U", "program": "dft", "energy_above_hull_meV_per_atom": 0, "magnetic_order": "ferrimagnetic"}, "notes_on_the_results": {"notes": ["They are fitted to E = −Σ J e·e over pairs of unit vectors, so a positive J favours parallel spins. There are 16 couplings, out to 6.3 Å, which take in those of longer bonds. Of the couplings, 4 are too small to tell from none, and taken as none. The fit misses the energies by 0.01 meV per spin, where those energies span 9.1 meV per spin. One of the orders lies 0.51 meV per spin below the calculated order.", "All of one atom's couplings add up to: Co +6.87, Mn +6.79 meV. In such a sum each counts as positive where it favours this order. In the model, parallel spins lie 8.5 meV per spin above this order, with the structure held.", "Cooled in UppASD, the model ends in a spiral or canted state, 0.56 meV per spin below this order. That gain is 14.2% of the cooled state's energy. In that state the Mn–Mn pairs at 5.54 Å that are parallel in this order have a mean cosine of −0.58, and the Mn–Mn pairs at 6.34 Å that are parallel in this order have a mean cosine of −0.22.", "In a classical Monte Carlo (UppASD) the cooled state orders at 6.7 K, against 31 K in mean field. Since that state isn't the collinear order that was calculated, neither of its temperatures is given as a value.", "The remaining notes are on the crystal's structure and ground state.", "The crystal's relaxation began in space group R-3c with 22 atoms in the primitive cell, and didn't keep that symmetry."]}, "run_times": {"this_property": ["r²SCAN+U single point, 3 runs (22 atoms, 36 k-points, spin-polarised): 23 to 59 s each on 4 vCPUs, summing to 2.1 min.", "r²SCAN+U single point, 21 runs (spin-polarised): from 23 s (22 atoms, 36 k-points) to 1.9 min (44 atoms, 24 k-points) on 16 vCPUs, summing to 22 min.", "UppASD, classical Heisenberg Monte Carlo temperature scan with the model's ground state (4 spins and 34 couplings per cell, supercells of some thousands of spins): 25 s on 16 vCPUs (AMD EPYC).", "Together these used 6.1 vCPU-hours."]}}